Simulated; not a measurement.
{"formula": "(NH4)2Mn3(P2O7)2·2H2O", "space_group": "P2_1/c", "property": "magnetic ground state among collinear orders", "method": {"name": "r²SCAN+U+rVV10 (U = 1.7 eV on Mn)", "program": "dft", "known_error": "On oxides and halides with a U in our tests, it told rightly whether a magnet has a net moment or is an antiferromagnet in 158 of 184, missed measured ordered moments by 0.3 μB on average, and gave an order to 10 of 11 that really have none. Its competing phases and elements may have used any of our builds. Put on one zero, their energies agreed within 0.13 meV per atom in nine of ten, but about one magnetic run in fifty ended in another state."}, "notes": ["The moments are spins alone, and a site's is that within a sphere whose radius is about 0.4 of its atom's shortest bond.", "A label such as Mn1 counts that element's sites, in the structure's order.", "In our tests on oxides of divalent Mn or Ni, the gap in r²SCAN with a U was mostly too narrow, by up to 1.8 eV."], "caution": "Some of these results are doubtful; see the notes after them.", "values": {"magnetic_order": "ferrimagnetic", "kind_of_order_is_decided_in_this_method": false, "net_moment_μB_per_formula_unit": 5.0, "magnetisation_T": 0.16, "site_moments_μB": {"Mn1": -4.26, "Mn2": 4.22, "O2": 0.04}, "list_of_orders": [{"order": "the ground state's order (spins opposed in all of the Mn1–Mn2 pairs at 3.25 Å, all at 4.84 Å and none of the Mn2–Mn2 pairs at 7.14 Å)", "energy_meV_per_magnetic_atom": -3.2}, {"order": "spins opposed in all of the Mn1–Mn2 pairs at 3.25 Å, all at 4.84 Å and all of the Mn2–Mn2 pairs at 7.14 Å", "energy_meV_per_magnetic_atom": -3.2}, {"order": "spins opposed in all of the Mn1–Mn2 pairs at 3.25 Å, none at 4.84 Å and all of the Mn2–Mn2 pairs at 7.14 Å", "energy_meV_per_magnetic_atom": -2.8}, {"order": "parallel spins", "energy_meV_per_magnetic_atom": 0}]}, "structure": {"cell": {"a": 9.343, "b": 8.236, "c": 9.431, "beta": 99.05}, "sites": [["N", "4e", 0.4306, 0.2369, 0.0225], ["H", "4e", 0.2231, 0.033, 0.7436], ["H", "4e", 0.352, 0.1917, 0.5547], ["H", "4e", 0.3805, -0.0079, 0.714], ["H", "4e", 0.4334, 0.1253, 0.0745], ["H", "4e", 0.4111, 0.2192, 0.9144], ["H", "4e", 0.4678, 0.7094, 0.9473], ["Mn", "2a", 0, 0, 0], ["Mn", "4e", 0.1379, 0.6394, 0.0023], ["P", "4e", 0.0993, 0.2001, 0.2887], ["P", "4e", 0.3016, 0.5568, 0.7331], ["O", "4e", 0.0054, 0.2048, 0.1413], ["O", "4e", 0.0432, 0.0787, 0.3886], ["O", "4e", 0.133, 0.1356, 0.8576], ["O", "4e", 0.186, 0.6243, 0.615], ["O", "4e", 0.255, 0.1311, 0.2584], ["O", "4e", 0.2785, 0.5034, 0.1679], ["O", "4e", 0.3041, 0.642, 0.8764], ["O", "4e", 0.4498, 0.5419, 0.6898]], "relaxed_in": "r²SCAN+U+rVV10 (U = 1.7 eV on Mn)", "starting_structure": "a measured one from the Crystallography Open Database"}, "ground_state": {"method": "r²SCAN+U+rVV10", "program": "dft", "energy_above_hull_meV_per_atom": 0}, "notes_on_the_results": {"notes": ["By their coarse meshes of k-points, the list's energies can be several meV off.", "The magnetic order is undecided, since the lowest states are too close to rank with confidence. One of them has opposed spins and no net moment, and the values are for another. Spins are opposed in all of the Mn1–Mn2 pairs at 3.24 Å and in none of the Mn2–Mn2 pairs at 3.45 Å.", "This is the lowest state found from 18 collinear starts. The list's distances and energies, per Mn, are from rougher runs with fewer k-points, on the structure relaxed from parallel spins. With the two compared states relaxed and with the full k-points, this state lies 3.4 meV per Mn below parallel spins. The list leaves out further states, from −2.8 up."]}}